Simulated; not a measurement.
{"formula": "C16H22Cl6F2N2Sn", "space_group": "P-1", "property": "spin–orbit splittings at the band edges", "method": {"name": "r²SCAN with spin–orbit coupling", "program": "dft", "known_error": "In our tests on 11 semiconductors with no atom heavier than tellurium, r²SCAN's split-off energies were typically 5% under the measured ones (in Carrier and Wei, arXiv:cond-mat/0403409), while its gaps are usually too narrow, and its spin splittings have had only one test against measurement (Sakano et al., arXiv:1205.3005)."}, "notes": ["The bands, and so the gap, were made self-consistent with spin–orbit coupling, with no atom moved.", "The crystal has an inversion, which with time reversal keeps every level twofold, so no band's spins are split.", "Coordinates of k are in the reciprocal axes of the conventional cell.", "The remaining notes are on the crystal's structure and ground state.", "In a crystal of molecules, the gap in r²SCAN+rVV10 was typically 35 to 45% narrower than by G₀W₀ in our tests."], "structure": {"cell": {"a": 7.163, "b": 7.92, "c": 10.638, "alpha": 89.31, "beta": 95.04, "gamma": 113.44}, "sites": [["N", "2i", 0.3795, 0.802, 0.1914], ["H", "2i", 0.0446, 0.5883, 0.7043], ["H", "2i", 0.1545, 0.9247, 0.3786], ["H", "2i", 0.2804, 0.5254, 0.2454], ["H", "2i", 0.2362, 0.558, 0.081], ["H", "2i", 0.2407, 0.8137, 0.1857], ["H", "2i", 0.3491, 0.5225, 0.6754], ["H", "2i", 0.3659, 0.1462, 0.6781], ["H", "2i", 0.4881, 0.6009, 0.1484], ["H", "2i", 0.4643, -0.027, 0.6866], ["H", "2i", 0.4416, 0.3408, 0.5028], ["H", "2i", 0.4594, 0.8844, 0.1224], ["Sn", "1a", 0, 0, 0], ["C", "2i", 0.086, 0.7569, 0.5413], ["C", "2i", 0.1353, 0.6439, 0.626], ["C", "2i", 0.1984, 0.8348, 0.441], ["C", "2i", 0.3065, 0.6087, 0.609], ["C", "2i", 0.3433, 0.6072, 0.1647], ["C", "2i", 0.3685, 0.7958, 0.424], ["C", "2i", 0.4226, 0.684, 0.5086], ["C", "2i", 0.4947, 0.879, 0.3167], ["Cl", "2i", 0.105, 0.2617, 0.855], ["Cl", "2i", 0.2162, 0.8694, 0.9073], ["Cl", "2i", 0.2858, 0.1715, 0.1523], ["F", "2i", 0.0787, 0.2059, 0.4423]], "relaxed_in": "r²SCAN+rVV10", "starting_structure": "a measured one from the Crystallography Open Database"}, "values": {"r²SCAN_gap_without_the_coupling_eV": 3.07, "r²SCAN_gap_with_the_coupling_eV": 3.07, "valence_top_at": "near k = (−0.04, 0.27, 0.29)", "conduction_bottom_at": "zone-boundary point k = (0, 0, 0.5)", "valence_spin_splitting_meV": 0, "valence_spin_splitting_coefficient_α_eV_Å": 0, "conduction_spin_splitting_meV": 0, "conduction_spin_splitting_coefficient_α_eV_Å": 0}, "measured": ["Measured: optical gap 4.24 eV."], "ground_state": {"method": "r²SCAN+rVV10", "program": "dft", "energy_above_hull_meV_per_atom": 136, "magnetic_order": "none"}, "notes_on_the_results": {"notes": ["Without the coupling, neither edge is a threefold level that lies clear of the other bands, so no split-off energy is given.", "The remaining notes are on the crystal's structure and ground state.", "Its volume ends 6% smaller than in the measured structure from which it began. The calculation leaves out thermal and zero-point expansion."]}, "run_times": {"this_property": ["r²SCAN single point, 2 runs (49 atoms): 9 s (18 k-points) and 26 s (80 k-points) on 16 vCPUs (Intel Xeon).", "r²SCAN single point with band energies, 2 runs (49 atoms, 18 k-points): 16 s (bands at 30 k-points) and 29 s (bands at 88 k-points) on 16 vCPUs (Intel Xeon).", "r²SCAN+SOC single point with band energies (49 atoms, 18 k-points, with a search for the band edges over many further k-points): 25 s on 16 vCPUs (Intel Xeon).", "Together these used 28 vCPU-minutes."]}}